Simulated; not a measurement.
{"formula": "LaMg3Sb3", "space_group": "R-3", "property": "electric field gradients and quadrupole couplings", "method": {"name": "r²SCAN+rVV10", "program": "dft", "known_error": "In our tests on 74 crystals, 83 quadrupole couplings of various elements lay typically 10% from the measured ones, and within 25% four times in five, though small ones can be far off."}, "notes": ["The gradients are for atoms at rest. Vzz is the tensor's principal value of largest size. A coupling is the size of eQVzz/h, for the isotope's tabulated quadrupole moment Q (Stone, IAEA, INDC(NDS)-0833, 2021).", "Spin–orbit coupling is left out, which can move the gradients at and beside Sb. In our tests it moved some heavy elements' by next to nothing, and Bi's in Bi₂Se₃ by over half.", "The remaining notes are on the crystal's structure and ground state.", "Without spin–orbit coupling, a narrow gap in r²SCAN+rVV10 of a compound of Sb, Te, Hg or Tl can be too wide as well as too narrow.", "With spin–orbit coupling a gap in r²SCAN+rVV10 is usually too narrow, so it needn't be nearer the real one than the gap without."], "caution": "Some of these results are doubtful; see the notes after them.", "values": {"sites": {"La": {"Vzz_1e21_V_per_m2": 0.21, "asymmetry": 0.0, "isotope": "139La", "quadrupole_coupling_size_MHz": 1.06, "highest_NQR_line_MHz": 0.227}, "Mg": {"Vzz_1e21_V_per_m2": 0.29, "asymmetry": 0.51, "isotope": "25Mg", "quadrupole_coupling_size_MHz": 1.37, "highest_NQR_line_MHz": 0.393}, "Sb": {"Vzz_1e21_V_per_m2": -4.11, "asymmetry": 0.8, "Vzz_axis": "at 27° to its shortest bond (to Mg)", "isotope": "121Sb", "quadrupole_coupling_size_MHz": 54.0, "highest_NQR_line_MHz": 14.7}}}, "structure": {"cell": {"a": 8.122, "c": 22.649}, "sites": [["La", "6c", 0, 0, 0.1662], ["Mg", "18f", 0.0041, 0.3263, 0.6221], ["Sb", "18f", 0.0027, 0.3416, 0.4174]], "relaxed_in": "r²SCAN+rVV10", "starting_structure": "a calculated one from the Alexandria database"}, "ground_state": {"method": "r²SCAN+rVV10", "program": "dft", "energy_above_hull_meV_per_atom": 0, "magnetic_order": "none"}, "notes_on_the_results": {"notes": ["By Löwdin's projections, Sb's p orbital along the axis of Vzz holds 1.53 electrons, and the two across it 1.53 each on average. These counts move charge from anions to cations, so they compare only between sites with like neighbours, and to about 0.03 electron. In our tests an imbalance of under 0.2 electron followed the gradient poorly.", "Where the asymmetry is near 1, Vzz's sign and axis say little."]}, "run_times": {"this_property": ["r²SCAN+rVV10 single point with electric field gradients (14 atoms, 98 k-points): 12 s on 16 vCPUs (AMD EPYC).", "r²SCAN+rVV10 single point (14 atoms, 98 k-points): 15 s on 16 vCPUs (AMD EPYC).", "Together these used 7.2 vCPU-minutes."]}}